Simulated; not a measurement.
{"formula": "Ba2Ca(BO3)2", "space_group": "C2/m", "property": "point defect", "of": {"defect": "Be on B's site"}, "method": {"name": "HSE06 supercell at one k-point, with the atoms held where r²SCAN left them after a search in PBEsol, and corrected for its size", "program": "VASP 6.6.1, with our DFT code for the band gap and the permittivities, and pydefect 0.10.1 for the correction", "known_error": "Only two deep acceptors' levels were checked, which were 0.06 and 0.13 eV deeper than measured; it binds localised holes less deeply than our study in r²SCAN, by up to 2 eV in the widest gaps."}, "notes": ["Charges from +1 to −1 were calculated, in a supercell of 66 atoms whose images lie 9.7 Å apart. There, at one mean-value k-point, away from Γ, VASP relaxed eight defect structures with PBEsol, and then, with r²SCAN, the best at each charge that the defect held. A relaxation stops, often at its first step in the second functional, once it is predicted to gain under 4 meV more in the first or 8 meV in the second, and that gain is counted. One that runs out of steps may have up to 50 meV left. The size correction (after Kumagai and Oba) uses a static permittivity of 10.9 to 13.0 by axis.", "This Be has no valence electron left to give once the defect's charge is −1, so at +1 the further holes are on the host's atoms. Only the nearest neighbours are listed, so longer bonds may be left out.", "The remaining notes are on the crystal's structure and ground state.", "The gap in r²SCAN is typically 20 to 30% too narrow, by our tests."], "caution": "Some of these results are doubtful; see the notes after them.", "structure": {"cell": {"a": 9.674, "b": 5.446, "c": 6.64, "beta": 119.52}, "sites": [["Ba", "4i", 0.2115, 0, 0.6843], ["Ca", "2a", 0, 0, 0], ["B", "4i", 0.4371, 0, 0.2449], ["O", "4i", 0.2771, 0, 0.1763], ["O", "8j", 0.0176, 0.2805, 0.2733]], "relaxed_in": "r²SCAN", "starting_structure": "a measured one from the Crystallography Open Database"}, "values": {"host_band_gap_eV": 5.9, "stable_charges": [1, 0, -1], "further_charges_may_be_stable": true, "transition_levels": [{"charges": "+1/0", "above_valence_band_eV": 0.56, "below_conduction_band_eV": 5.34}, {"charges": "0/-1", "above_valence_band_eV": 1.03, "below_conduction_band_eV": 4.87}]}, "ground_state": {"method": "r²SCAN", "program": "our DFT code", "energy_above_hull_meV_per_atom": 0, "magnetic_order": "none"}, "notes_on_the_results": {"notes": ["VASP then ran HSE06 on four of the defect's structures and on the perfect cell, with the atoms held. Those are the states that were stable in r²SCAN or might become so, and the hybrid hasn't tested any other charge. The valence-band top is the perfect cell's highest level, moved by r²SCAN's step from its k-point to the true top, and the gap of 5.9 eV is HSE06's by our DFT code.", "As the Fermi level rises through the gap, the defect's charge goes from +1 to 0, then −1. (+1/0) lies 0.56 eV above the valence-band top and 5.34 eV below the conduction-band bottom. (0/−1) lies 1.03 eV above the valence-band top and 4.87 eV below the conduction-band bottom.", "Counting from the valence-band top, the study from r²SCAN's energies, in the same gap, has (0/−1) at 1.57 eV. That study's energy at a charge of 0 isn't plain r²SCAN's, whose self-interaction tends to spread a carrier. The trapped hole's energy is taken from its orbital, as calculated in the same structure without that carrier.", "At a charge of −1, it has 3 O at 1.54 Å, where B had 3 O at 1.39 Å. At a charge of 0, with one unpaired electron and 93% of the atoms' spin on two O, it has 3 O at 1.48 to 1.53 Å, where B had 3 O at 1.39 Å. At a charge of +1, it has 3 O at 1.42 to 1.55 Å, where B had 3 O at 1.39 Å, and lies 0.4 Å off the site, and two O have formed a bond of 1.55 Å.", "With self-interaction taken out, the study in r²SCAN traps a hole 1.57 eV from the valence-band top, at a charge of 0. Methods can differ by half an eV or more on such a carrier, even on one structure.", "No starting structure put a second hole into the first one's distortion, so a state with two may lie lower than any here, which would deepen its level or add one.", "In the study in r²SCAN, the last hole at a charge of +1 is bound hardly more deeply, if at all, than one that traps itself in the perfect crystal, which gains 0.69 eV with its self-interaction avoided. So it may belong or pass to the host, and that charge may not be stable. HSE06 often makes so wide a gap too narrow, by a few tenths of an eV or, in the widest, by over 2 eV, so levels may lie further from one edge or both than is given, and one just inside the true gap may be missed."]}, "run_times": {"this_property": ["Our DFT code, r²SCAN single point (11 atoms, 60 k-points): 13 s on 4 vCPUs (AMD EPYC).", "Our DFT code, HSE06 single point (11 atoms, 36 k-points): 19 s on 16 vCPUs (AMD EPYC).", "Our DFT code, r²SCAN single point with band energies (11 atoms, 135 k-points, bands at 4 k-points): 17 s on 4 vCPUs (AMD EPYC).", "Our DFT code, r²SCAN DFPT Γ-point phonons, permittivity and Born charges with their ground state (11 atoms, 60 k-points, further k-points of its own for the field's response): 18 s on 16 vCPUs (AMD EPYC).", "pydefect, finite-size charge corrections, 15 runs: 2 to 6 s each on 4 vCPUs (AMD EPYC), summing to 48 s.", "Its runs, timed or not, include those on the perfect crystal, and the semilocal search for the defect's structures."]}}